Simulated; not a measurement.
{"material": "Mo(110) on ZnF₂(110) (rutile structure)", "family": "metal films on oxides and halides", "design": {"metal": "Mo(110)", "substrate": "ZnF2(110)"}, "interface": "Mo(110) on ZnF₂(110) (rutile structure)", "metal_structure": "bcc", "model": "A clean film on a clean face, at 0 K. It is strained to a common cell with at least six of its atoms to a layer, and never to a smaller one or a multiple of that, even where the two lattices match, so it usually meets the face at many different sites. The work of adhesion is the work to part them, or twice the metal's surface energy if that is less. The contact angle follows from it by the Young–Dupré equation.", "method": "r²SCAN+rVV10 with PAW at 450 eV, in the DFT code. The learned potential PET-MAD searched for the face's reconstruction and the film's placing, and DFT relaxed the lowest that it found, with the ceramic's lower half held and the film's outer layers rigid. There is no dipole correction. Each material's crystal and surface energy, and an insulator's band edges, were calculated once beforehand, and aren't among this design's timed runs.", "check_against_measurements": {"summary": "The work of adhesion was compared with published wetting, mostly read at second hand (Harding 1970, Ogino 1973, Li 1992, Gladkikh 2015, and others). Nearly all is of liquid drops, whose works were divided by 0.78, the median ratio of the liquids' measured tensions to the calculated surface energies. On 46 pairs, changes were 0.73 J/m² off, against 0.84 for predicting none, but changes of substrate alone were no better than predicting none, and Fe, Co and Ni on silica came out about 1 J/m² too low. So the least change is supported only for a change of metal. A single contact angle, fitted to all pairs, does better, at 0.60. Pairs that reacted in the laboratory were left out, though some are allowed here, such as Ti on MgO. The angle was not scored, and the height and the barrier are unchecked. Three pairs that were found later, on Y₂O₃ and BaTiO₃, were missed by 0.4 to 0.6 J/m², and leave those figures nearly as they are. Only 16 of the listed crystals were compared, so the rest are unchecked, as are films of Sb, Bi and compounds.", "properties": {"work of adhesion": {"bar": "missed, with an error in a change of 0.73 J/m² where at most 0.45 was allowed, and 73% of signs right where 80% were needed", "least_change_taken_as_resolved": "0.8 J/m²"}}, "failed": {"a work of adhesion's change between two substrates": "an error in a change of 0.68 J/m², against a bar of 0.45 and 0.60 for predicting no change"}}, "work_of_adhesion_J_per_m2": 1.17, "work_to_part_J_per_m2": 1.17, "work_to_part_before_sides_relax_J_per_m2": 2.25, "work_to_part_by_PET_MAD_J_per_m2": 0.62, "given_back_as_sides_relax_J_per_m2": {"film": 0.08, "ceramic": 1.0}, "contact_angle_degrees": 131, "metal_surface_energy_J_per_m2": 3.37, "ceramic_surface_energy_mean_of_both_faces_J_per_m2": 0.74, "first_layer_above_highest_ceramic_atom_angstrom": 1.78, "first_layer_to_nearest_ceramic_atom": {"Mo–F": {"least_angstrom": 2.22, "mean_angstrom": 2.65, "film_atoms": 12, "film_atoms_near_the_least": 7, "near_means_within_angstrom": 0.35}, "Mo–Zn": {"least_angstrom": 2.9, "mean_angstrom": 3.2, "film_atoms": 12, "film_atoms_near_the_least": 7, "near_means_within_angstrom": 0.35}}, "in_the_top_angstrom_of_a_cell_of_the_bare_face": "1 F", "area_angstrom2": 82.6, "film_principal_strains": [0.0352, -0.0483], "angle_as_laid_between_film_shortest_in_plane_bond_and_face_shortest_repeat_degrees": 12.0, "k_mesh": [3, 3, 1], "electron_barrier_with_HSE06_edges_eV": 1.71, "ceramic_HSE06_gap_on_its_mesh_eV": 6.19, "barrier_range_over_the_middle_atoms_eV": 1.77, "barrier_definition": "The bulk's HSE06 conduction edge, lined up on the electrostatic potential at the slab's middle atoms, less the slab's r²SCAN+rVV10 Fermi level. The range is the span of those atoms' line-ups. That span is between single sites of a thin, relaxed slab, and isn't the mean's error. In 173 test designs the innermost atoms alone moved the mean by at most about 0.25 eV.", "bulk_HSE06_and_r2SCAN_edges_seconds_on_16_CPUs": 20, "crystals": ["ZnF₂ is indexed in P42/mnm, with a = 4.683 Å, c = 3.118 Å, as DFT relaxed it. It started from the Crystallography Open Database's entry 2103615, which PET-MAD relaxed first."], "structure_relaxed_by_PET_MAD": {"cell_angstrom": [[-6.623, 6.237, 0.0], [-6.623, -6.237, 0.0], [0.0, 0.0, 28.602]], "elements": ["F", "F", "F", "F", "F", "F", "F", "F", "F", "F", "F", "F", "Zn", "Zn", "Zn", "Zn", "Zn", "Zn", "Zn", "Zn", "F", "F", "F", "F", "F", "F", "F", "F", "F", "F", "F", "F", "F", "F", "F", "F", "Zn", "Zn", "Zn", "Zn", "Zn", "Zn", "Zn", "Zn", "F", "F", "F", "F", "F", "F", "F", "F", "F", "F", "F", "F", "F", "F", "F", "F", "Zn", "Zn", "Zn", "Zn", "Zn", "Zn", "Zn", "Zn", "F", "F", "F", "F", "Mo", "Mo", "Mo", "Mo", "Mo", "Mo", "Mo", "Mo", "Mo", "Mo", "Mo", "Mo", "Mo", "Mo", "Mo", "Mo", "Mo", "Mo", "Mo", "Mo", "Mo", "Mo", "Mo", "Mo", "Mo", "Mo", "Mo", "Mo", "Mo", "Mo", "Mo", "Mo", "Mo", "Mo", "Mo", "Mo", "Mo", "Mo", "Mo", "Mo", "Mo", "Mo", "Mo", "Mo", "Mo", "Mo", "Mo", "Mo"], "positions_angstrom": [[-3.312, 3.115, 5.5], [-3.312, -0.003, 5.5], [-9.934, -0.003, 5.5], [-9.934, 3.115, 5.5], [-5.395, 4.676, 6.632], [-5.395, 1.558, 6.632], [-5.395, -4.679, 6.632], [-5.395, -1.56, 6.632], [-7.851, -1.56, 6.632], [-7.851, -4.679, 6.632], [-7.851, 1.558, 6.632], [-7.851, 4.676, 6.632], [-6.623, -3.12, 6.827], [-6.623, 6.236, 6.827], [-6.623, -0.001, 6.827], [-6.623, 3.117, 6.827], [-9.934, -1.562, 6.641], [-3.312, 1.556, 6.641], [-9.934, 1.556, 6.641], [-3.312, -1.562, 6.641], [-3.311, 3.117, 8.071], [-3.311, -0.001, 8.071], [-9.934, -0.001, 8.071], [-9.934, 3.117, 8.071], [-6.623, -3.119, 8.789], [-0.0, -0.0, 8.789], [-6.623, -0.0, 8.789], [-6.623, 3.118, 8.789], [-8.628, -1.559, 10.085], [-2.005, 1.559, 10.085], [-8.628, 1.559, 10.085], [-2.005, -1.559, 10.085], [-11.24, -1.559, 10.085], [-4.617, 1.559, 10.085], [-11.24, 1.559, 10.085], [-4.617, -1.559, 10.085], [-3.311, 3.118, 10.085], [-3.311, 0.0, 10.085], [-9.934, 0.0, 10.085], [-3.311, -3.118, 10.085], [-6.623, -1.559, 10.085], [-6.623, -4.678, 10.085], [-6.623, 1.559, 10.085], [-6.623, 4.678, 10.085], [-6.632, -3.126, 11.492], [-6.612, 6.24, 11.493], [-6.614, 0.008, 11.521], [-6.621, 3.108, 11.524], [-3.349, 3.086, 12.076], [-3.354, 0.054, 12.07], [-9.911, 0.026, 12.073], [-3.279, -3.175, 12.069], [-5.271, 4.704, 13.472], [-5.27, 1.613, 13.561], [-5.251, -4.682, 13.413], [-5.262, -1.589, 13.332], [-7.97, -1.59, 13.435], [-7.991, -4.679, 13.414], [-7.963, 1.504, 13.525], [-7.981, 4.706, 13.32], [-6.601, -3.138, 13.582], [-0.018, 0.014, 13.586], [-6.586, -0.044, 13.614], [-6.665, 3.157, 13.623], [-9.933, -1.561, 13.181], [-3.323, 1.566, 13.316], [-9.916, 1.547, 13.312], [-3.31, -1.561, 13.155], [-3.259, 3.194, 14.719], [-3.427, -0.104, 14.688], [-9.954, -0.08, 14.712], [-3.181, -3.037, 14.685], [-10.562, 0.968, 16.567], [-13.664, 4.125, 16.439], [-13.234, 1.54, 16.419], [-12.806, -1.045, 16.426], [-16.549, 4.659, 16.526], [-15.906, 2.11, 16.564], [-15.396, -0.531, 16.478], [-14.873, -3.204, 16.398], [-18.874, 2.609, 16.462], [-18.223, 0.044, 16.396], [-11.073, 3.612, 16.476], [-14.226, 6.695, 16.468], [-9.366, 2.048, 18.603], [-12.67, 5.171, 18.61], [-12.13, 2.584, 18.634], [-11.587, -0.014, 18.625], [-15.43, 5.681, 18.615], [-14.881, 3.087, 18.625], [-14.335, 0.487, 18.631], [-13.793, -2.1, 18.606], [-17.66, 3.628, 18.61], [-17.101, 1.025, 18.6], [-16.545, -1.582, 18.589], [-19.854, 1.535, 18.6], [-10.476, 1.014, 20.879], [-13.788, 4.132, 20.879], [-13.236, 1.534, 20.879], [-12.684, -1.065, 20.879], [-16.547, 4.652, 20.879], [-15.995, 2.053, 20.879], [-15.444, -0.545, 20.879], [-14.892, -3.144, 20.879], [-18.755, 2.573, 20.879], [-18.203, -0.026, 20.879], [-11.028, 3.612, 20.879], [-14.34, 6.731, 20.879], [-9.373, 2.053, 23.102], [-12.684, 5.172, 23.102], [-12.132, 2.573, 23.102], [-11.58, -0.026, 23.102], [-15.444, 5.691, 23.102], [-14.892, 3.093, 23.102], [-14.34, 0.494, 23.102], [-13.788, -2.105, 23.102], [-17.651, 3.612, 23.102], [-17.099, 1.014, 23.102], [-16.547, -1.585, 23.102], [-19.859, 1.534, 23.102]]}, "structure_relaxed_by_DFT": {"cell_angstrom": [[-6.623, 6.237, 0.0], [-6.623, -6.237, 0.0], [0.0, 0.0, 28.602]], "elements": ["F", "F", "F", "F", "F", "F", "F", "F", "F", "F", "F", "F", "Zn", "Zn", "Zn", "Zn", "Zn", "Zn", "Zn", "Zn", "F", "F", "F", "F", "F", "F", "F", "F", "F", "F", "F", "F", "F", "F", "F", "F", "Zn", "Zn", "Zn", "Zn", "Zn", "Zn", "Zn", "Zn", "F", "F", "F", "F", "F", "F", "F", "F", "F", "F", "F", "F", "F", "F", "F", "F", "Zn", "Zn", "Zn", "Zn", "Zn", "Zn", "Zn", "Zn", "F", "F", "F", "F", "Mo", "Mo", "Mo", "Mo", "Mo", "Mo", "Mo", "Mo", "Mo", "Mo", "Mo", "Mo", "Mo", "Mo", "Mo", "Mo", "Mo", "Mo", "Mo", "Mo", "Mo", "Mo", "Mo", "Mo", "Mo", "Mo", "Mo", "Mo", "Mo", "Mo", "Mo", "Mo", "Mo", "Mo", "Mo", "Mo", "Mo", "Mo", "Mo", "Mo", "Mo", "Mo", "Mo", "Mo", "Mo", "Mo", "Mo", "Mo"], "positions_angstrom": [[-3.312, 3.115, 5.5], [-3.312, -0.003, 5.5], [-9.934, -0.003, 5.5], [-9.934, 3.115, 5.5], [-5.395, 4.676, 6.632], [-5.395, 1.558, 6.632], [-5.395, -4.679, 6.632], [-5.395, -1.56, 6.632], [-7.851, -1.56, 6.632], [-7.851, -4.679, 6.632], [-7.851, 1.558, 6.632], [-7.851, 4.676, 6.632], [-6.623, -3.12, 6.827], [-6.623, 6.236, 6.827], [-6.623, -0.001, 6.827], [-6.623, 3.117, 6.827], [-9.934, -1.562, 6.641], [-3.312, 1.556, 6.641], [-9.934, 1.556, 6.641], [-3.312, -1.562, 6.641], [-3.311, 3.117, 8.071], [-3.311, -0.001, 8.071], [-9.934, -0.001, 8.071], [-9.934, 3.117, 8.071], [-6.623, -3.119, 8.789], [-0.0, -0.0, 8.789], [-6.623, -0.0, 8.789], [-6.623, 3.118, 8.789], [-8.628, -1.559, 10.085], [-2.005, 1.559, 10.085], [-8.628, 1.559, 10.085], [-2.005, -1.559, 10.085], [-11.24, -1.559, 10.085], [-4.617, 1.559, 10.085], [-11.24, 1.559, 10.085], [-4.617, -1.559, 10.085], [-3.311, 3.118, 10.085], [-3.311, 0.0, 10.085], [-9.934, 0.0, 10.085], [-3.311, -3.118, 10.085], [-6.623, -1.559, 10.085], [-6.623, -4.678, 10.085], [-6.623, 1.559, 10.085], [-6.623, 4.678, 10.085], [-6.624, -3.117, 11.432], [-6.609, 6.229, 11.439], [-6.61, 0.007, 11.451], [-6.624, 3.114, 11.454], [-3.368, 3.115, 12.036], [-3.368, 0.017, 12.033], [-9.895, -0.005, 12.037], [-3.243, -3.143, 12.033], [-5.277, 4.696, 13.42], [-5.282, 1.592, 13.418], [-5.226, -4.67, 13.275], [-5.257, -1.6, 13.301], [-7.964, -1.591, 13.344], [-8.013, -4.688, 13.27], [-7.954, 1.519, 13.41], [-7.975, 4.711, 13.302], [-6.608, -3.166, 13.703], [-0.009, 0.045, 13.707], [-6.588, -0.057, 13.647], [-6.654, 3.161, 13.656], [-9.935, -1.564, 13.198], [-3.334, 1.564, 13.23], [-9.903, 1.547, 13.23], [-3.305, -1.563, 13.173], [-3.296, 3.15, 14.66], [-3.398, -0.047, 14.646], [-9.917, -0.039, 14.658], [-3.206, -3.08, 14.642], [-10.514, 0.979, 16.536], [-13.66, 4.076, 16.394], [-13.234, 1.544, 16.358], [-12.806, -0.984, 16.382], [-16.544, 4.663, 16.513], [-15.953, 2.11, 16.534], [-15.416, -0.53, 16.46], [-14.84, -3.198, 16.401], [-18.897, 2.67, 16.435], [-18.25, 0.052, 16.4], [-11.052, 3.619, 16.461], [-14.196, 6.649, 16.429], [-9.37, 2.054, 18.62], [-12.678, 5.186, 18.613], [-12.136, 2.588, 18.61], [-11.591, -0.019, 18.6], [-15.43, 5.694, 18.621], [-14.882, 3.103, 18.602], [-14.336, 0.497, 18.608], [-13.794, -2.101, 18.61], [-17.666, 3.627, 18.618], [-17.102, 1.03, 18.618], [-16.548, -1.576, 18.607], [-19.859, 1.542, 18.593], [-10.478, 1.022, 20.841], [-13.789, 4.141, 20.841], [-13.237, 1.542, 20.841], [-12.685, -1.057, 20.841], [-16.548, 4.66, 20.841], [-15.997, 2.062, 20.841], [-15.445, -0.537, 20.841], [-14.893, -3.136, 20.841], [-18.756, 2.581, 20.841], [-18.204, -0.017, 20.841], [-11.03, 3.621, 20.841], [-14.341, 6.739, 20.841], [-9.374, 2.062, 23.064], [-12.685, 5.18, 23.064], [-12.133, 2.581, 23.064], [-11.582, -0.017, 23.064], [-15.445, 5.7, 23.064], [-14.893, 3.101, 23.064], [-14.341, 0.502, 23.064], [-13.789, -2.096, 23.064], [-17.652, 3.621, 23.064], [-17.1, 1.022, 23.064], [-16.548, -1.576, 23.064], [-19.86, 1.542, 23.064]]}, "run_times": ["search of a film's placings with PET-MAD (120 atoms): 71 s on 16 vCPUs (AMD EPYC).", "r²SCAN+rVV10 relaxation of a slab, 5 runs (48 to 120 atoms): 68 to 504 s each on 16 vCPUs (AMD EPYC, Intel Xeon).", "r²SCAN+rVV10 levels of a slab (120 atoms): 67 s on 16 vCPUs (AMD EPYC)."]}